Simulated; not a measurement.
{"material": "ZrO2 with Sn on 6.25% of the cation sites, as a (001) film at +2% biaxial strain", "series": ["ZrO2 with 2 X on cation sites, in a cell of 32 formula units, as a (001) film at +2% strain: the element X changes", "Fluorite oxides with 2 Sn on cation sites, in a cell of 32 formula units, as a (001) film at +2% strain: the host changes", "ZrO2 with 2 Sn on cation sites, in a cell of 32 formula units, as a (001) film: the strain changes"], "method": "Plane-wave PAW DFT in our DFT code, with static nuclei, in a neutral periodic cell of 32 formula units, Zr30Sn2O64. Structures were searched with the learned potential PET-MAD, which also proposed the steps, and relaxed on r²SCAN+rVV10's forces at the k-point (¼, ¼, ¼). Values in r²SCAN, PBEsol and LDA are each relaxed again in that functional, on its own lattice, and HSE06's are single points on the r²SCAN+rVV10 structures. Energies, gaps and charges are taken on four k-points that include Γ, after a search for lower electronic states, which also tries spin in the main method, and in the others if the gap is narrow. A gap is between the last filled and the first empty level there, a defect's included. The smooth cutoff is centred at 570 eV, or 510 eV in HSE06. The film is a bulk cell with no surfaces, whose plane is held at this strain from the same composition's stress-free polar phase (positive is tensile). It can stretch and shear out of that plane. The polar phase's long axis is a, its polar and spacer layers alternate along b, and its polar axis is c. Space groups are those of the pure oxides. Each phase was tested for a plateau by relaxing its atoms further, towards 0.001 eV/Å, and then its cell if they moved, and any fall of over 0.5 meV per formula unit was kept. The cations are in one fixed quasi-random arrangement. Coordinations are Hoppe's effective ones, with their weighted bond lengths. The search for the tetragonal phase leans against forms in which Hf and Zr lose their eighth bond, and of two searches for a sevenfold phase, one that keeps it whole is preferred to one that half collapses. Each rival phase is clamped to the same plane, in the lowest of the orientations that fit it best. The polar phase has the film's named orientation, and is listed again in its own lowest one, which is the fair match for its rivals. Lattices are in the first one's axes. The orientations that are tried follow the pure phase's shape and symmetry, so with dopants or vacancies an untried one can lie lower. The other methods keep the main one's orientations, which needn't be their lowest, as the functionals differ in how far they favour a denser one. A phase that wasn't found may last in an orientation that fits less well. Two cells' levels are lined up by the mean electrostatic potential at their O atoms. There is no vibrational, surface or interface energy.", "known_errors": ["The checks against measurements give mean differences, for r²SCAN+rVV10 unless another method is named. Our marks were set beforehand. A value's is in brackets, and changes between compositions or stresses have to be within 50% of their size, with 80% going the right way.", "The polar phase's lattice constants, against measured ones of HfO2 with Ce, Y or Zr and of ZrO2: 0.6% off on 16 values (mark 1%). This met our marks.", "The HSE06 gap, against a film of Hf0.5Zr0.5O2: 6% too high on 1 value (mark 10%). This met our marks.", "The tetragonal phase's energy over the monoclinic's at 0 K, against the heats of that change in hot HfO2 and ZrO2: 28% too high on 2 values (mark 30%); the change is 98% off. This missed our marks.", "Whether the dopants with which one lab found a high remanent polarisation (Y, La, Sr, Ba, Nd, Sm and Er) favour polar over monoclinic HfO2, at 6.25%, more than those with a low one (Al, Ga, In, Mg, Co and Ni): 42 of 42 pairs go the right way. This met our marks. The order within either group wasn't tested.", "Which way HfO2's phases move with more Y, Sr, Ba, Mg or Ce, against experiment: 5 of 6 go the right way. This met our marks. The wrong one is Mg's.", "Other dopants weren't checked, nor the effects of vacancies or strain.", "VASP's r²SCAN+rVV10 differs by 6% on 23 energies (of 36 meV per formula unit on average).", "In undoped crystals, on 33 energies (of 47 meV per formula unit on average), the differences from the RPA are 6% for r²SCAN+rVV10, 33% for r²SCAN, 13% for PBEsol, 35% for LDA and 50% for HSE06.", "A doped cell's stress-free phases are searched twice, the second time harder. So a lower form may remain.", "Another quasi-random arrangement of the dopants changed 84 energies between phases by 24% on average, and 28 meV per formula unit at most."], "energy_over_the_polar_phase_meV_per_formula_unit": {"monoclinic (P2₁/c)": {"r²SCAN+rVV10": -58.0, "r²SCAN": -73.3, "PBEsol": -75.3, "LDA": -65.2, "HSE06": -88.9, "methods_agree_on_the_sign": "yes"}, "antipolar orthorhombic (Pbca)": {"r²SCAN+rVV10": -11.4, "r²SCAN": -0.4, "PBEsol": -10.2, "LDA": -17.0, "HSE06": 5.2, "methods_agree_on_the_sign": "no"}, "best-oriented polar": {"r²SCAN+rVV10": -12.0, "r²SCAN": -12.3, "PBEsol": -11.0, "LDA": -10.7, "HSE06": -13.1, "methods_agree_on_the_sign": "yes"}}, "lowest_of_these": {"r²SCAN+rVV10": "monoclinic", "r²SCAN": "monoclinic", "PBEsol": "monoclinic", "LDA": "monoclinic", "HSE06": "monoclinic"}, "changes": {"from": "ZrO2 with Sn on 6.25% of the cation sites, as a (001) film at 0% biaxial strain", "the monoclinic (P2₁/c) phase's energy over that of the polar phase in the film's named orientation, in meV per formula unit": {"r²SCAN+rVV10": -33.2, "r²SCAN": -36.9, "PBEsol": -34.0, "LDA": -35.0, "HSE06": -42.6, "methods_agree_on_the_sign": "yes"}, "the antipolar orthorhombic (Pbca) phase's energy over that of the polar phase in the film's named orientation, in meV per formula unit": {"r²SCAN+rVV10": -0.1, "r²SCAN": 4.8, "PBEsol": -1.4, "LDA": -4.9, "HSE06": 7.4, "methods_agree_on_the_sign": "no"}, "the best-oriented polar phase's energy over that of the polar phase in the film's named orientation, in meV per formula unit": {"r²SCAN+rVV10": -12.0, "r²SCAN": -12.3, "PBEsol": -11.0, "LDA": -10.7, "HSE06": -13.1, "methods_agree_on_the_sign": "yes"}, "the polar phase's gap, in eV": {"r²SCAN+rVV10": 0.03, "r²SCAN": 0.07, "PBEsol": 0.0, "LDA": -0.05, "HSE06": 0.02, "methods_agree_on_the_sign": "no"}, "the polar phase's last filled and first empty levels, in eV": {"HSE06": [-0.03, -0.01]}}, "phases": {"polar orthorhombic (Pca2₁)": {"search": "PET-MAD relaxed 17 starts, of which 17 kept this phase, and r²SCAN+rVV10 refined 1.", "r²SCAN+rVV10": {"a_b_c_A": [5.381, 5.158, 5.035], "angles_deg": [90.4, 90.0, 90.0], "volume_per_cation_site_A3": 34.93, "by_element": {"Sn": {"coordination": 5.9, "bond_A": 2.091, "bader_charge_e": 2.57}, "Zr": {"coordination": 6.5, "bond_A": 2.152, "bader_charge_e": 2.69}, "O": {"coordination": 3.3, "bond_A": 2.149, "bader_charge_e": -1.34}}, "mean_anion_shifts_from_fluorite_A": {"tetragonal_along_a": 0.393, "polar_along_c": 0.241, "antipolar_along_c": 0.26}, "mean_stress_in_the_plane_GPa": 7.2, "rms_shift_from_the_pure_phase_A": 0.1}, "r²SCAN": {"a_b_c_A": [5.403, 5.169, 5.053], "angles_deg": [90.5, 89.9, 90.0]}, "PBEsol": {"a_b_c_A": [5.368, 5.149, 5.021], "angles_deg": [90.4, 90.0, 90.0]}, "LDA": {"a_b_c_A": [5.321, 5.114, 4.973], "angles_deg": [90.4, 90.0, 90.0]}, "gap_eV": {"r²SCAN+rVV10": 4.23, "r²SCAN": 4.28, "PBEsol": 3.56, "LDA": 3.56, "HSE06": 5.32}}, "monoclinic (P2₁/c)": {"search": "PET-MAD relaxed 18 starts, of which 18 kept this phase, and r²SCAN+rVV10 refined 2.", "r²SCAN+rVV10": {"a_b_c_A": [5.381, 5.158, 5.149], "angles_deg": [90.0, 99.2, 90.0], "volume_per_cation_site_A3": 35.27, "by_element": {"Sn": {"coordination": 6.2, "bond_A": 2.097, "bader_charge_e": 2.6}, "Zr": {"coordination": 6.6, "bond_A": 2.139, "bader_charge_e": 2.69}, "O": {"coordination": 3.4, "bond_A": 2.139, "bader_charge_e": -1.34}}, "mean_stress_in_the_plane_GPa": 0.1}, "r²SCAN": {"a_b_c_A": [5.403, 5.169, 5.16], "angles_deg": [90.0, 99.2, 90.0]}, "PBEsol": {"a_b_c_A": [5.368, 5.149, 5.143], "angles_deg": [90.0, 99.6, 90.0]}, "LDA": {"a_b_c_A": [5.321, 5.114, 5.106], "angles_deg": [90.0, 99.7, 90.0]}, "gap_eV": {"r²SCAN+rVV10": 4.04, "r²SCAN": 4.07, "PBEsol": 3.41, "LDA": 3.41, "HSE06": 5.1}, "last_filled_and_first_empty_levels'_shifts_from_the_polar_phase_eV": {"HSE06": [0.05, -0.18]}}, "antipolar orthorhombic (Pbca)": {"search": "PET-MAD relaxed 18 starts, of which 18 kept this phase, and r²SCAN+rVV10 refined 1.", "r²SCAN+rVV10": {"a_b_c_A": [5.381, 5.158, 4.946], "volume_per_cation_site_A3": 34.32, "by_element": {"Sn": {"coordination": 6.8, "bond_A": 2.149, "bader_charge_e": 2.58}, "Zr": {"coordination": 6.8, "bond_A": 2.164, "bader_charge_e": 2.69}, "O": {"coordination": 3.4, "bond_A": 2.16, "bader_charge_e": -1.34}}, "mean_stress_in_the_plane_GPa": 7.7}, "r²SCAN": {"a_b_c_A": [5.403, 5.169, 4.957]}, "PBEsol": {"a_b_c_A": [5.368, 5.149, 4.937]}, "LDA": {"a_b_c_A": [5.321, 5.114, 4.9]}, "gap_eV": {"r²SCAN+rVV10": 4.1, "r²SCAN": 4.07, "PBEsol": 3.49, "LDA": 3.54, "HSE06": 5.19}, "last_filled_and_first_empty_levels'_shifts_from_the_polar_phase_eV": {"HSE06": [-0.11, -0.25]}}, "tetragonal (P4₂/nmc)": {"search": "PET-MAD relaxed 1 start, of which 0 kept this phase, and r²SCAN+rVV10 refined 1.", "not_found": "In r²SCAN+rVV10 it relaxed to a structure nearer to the polar phase. It ended 0.09 Å rms from the pure polar phase, with 0 atoms over 0.7 Å from its sites, and 14% of the way to the Pbcn phase. That end lies at -11.7 meV per formula unit from the polar phase."}, "best-oriented polar": {"search": "PET-MAD relaxed 18 starts, of which 18 kept this phase, and r²SCAN+rVV10 refined 2.", "r²SCAN+rVV10": {"a_b_c_A": [5.381, 5.158, 5.005], "angles_deg": [90.4, 90.0, 90.0], "volume_per_cation_site_A3": 34.73, "by_element": {"Sn": {"coordination": 5.9, "bond_A": 2.091, "bader_charge_e": 2.58}, "Zr": {"coordination": 6.5, "bond_A": 2.149, "bader_charge_e": 2.69}, "O": {"coordination": 3.3, "bond_A": 2.146, "bader_charge_e": -1.34}}, "mean_stress_in_the_plane_GPa": 5.2}, "r²SCAN": {"a_b_c_A": [5.403, 5.169, 5.021], "angles_deg": [90.4, 90.0, 90.0]}, "PBEsol": {"a_b_c_A": [5.368, 5.149, 4.993], "angles_deg": [90.4, 90.0, 90.0]}, "LDA": {"a_b_c_A": [5.321, 5.114, 4.95], "angles_deg": [90.4, 90.0, 90.0]}, "gap_eV": {"r²SCAN+rVV10": 4.26, "r²SCAN": 4.3, "PBEsol": 3.6, "LDA": 3.6, "HSE06": 5.37}, "last_filled_and_first_empty_levels'_shifts_from_the_polar_phase_eV": {"HSE06": [-0.02, 0.02]}}, "non-polar orthorhombic (Pbcn)": {"not_found": "It wasn't found without stress, so it wasn't tried as a film."}}, "r²SCAN+rVV10_structure_of_the_polar_phase": {"cell_A": [[10.762, 0.0, 0.0], [0.0, 10.316, 0.0], [0.003, -0.077, 10.069]], "fractional_positions": {"Sn": "0.0257 0.0014 0.0079; 0.2256 0.5012 0.2595", "Zr": "0.0154 0.0074 0.4992; 0.9857 0.2393 0.2475; 0.9819 0.2416 0.7509; 0.0168 0.5079 0.9987; 0.0096 0.5048 0.5042; 0.9845 0.7415 0.2532; 0.9857 0.7459 0.7506; 0.2395 0.0066 0.2520; 0.2340 0.0065 0.7508; 0.2649 0.2477 0.0023; 0.2651 0.2402 0.5019; 0.2334 0.5078 0.7473; 0.2687 0.7398 0.0005; 0.2637 0.7413 0.4980; 0.5121 0.0085 0.9992; 0.5146 0.0072 0.4985; 0.4883 0.2463 0.2507; 0.4836 0.2449 0.7497; 0.5170 0.5098 0.9972; 0.5151 0.5059 0.4980; 0.4889 0.7436 0.2483; 0.4841 0.7431 0.7465; 0.7351 0.0069 0.2460; 0.7327 0.0086 0.7492; 0.7622 0.2453 0.9976; 0.7647 0.2417 0.4973; 0.7373 0.5062 0.2487; 0.7358 0.5098 0.7485; 0.7652 0.7469 0.9998; 0.7631 0.7445 0.5003", "O": "0.1428 0.1371 0.1259; 0.1118 0.1404 0.3756; 0.1394 0.1410 0.6272; 0.1013 0.1345 0.8766; 0.0702 0.4021 0.1746; 0.1803 0.4042 0.4316; 0.0659 0.4073 0.6771; 0.1811 0.4054 0.9223; 0.1489 0.6333 0.1270; 0.1071 0.6359 0.3768; 0.1376 0.6419 0.6255; 0.1106 0.6421 0.8766; 0.0710 0.9018 0.1786; 0.1817 0.9049 0.4247; 0.0678 0.9074 0.6741; 0.1828 0.9045 0.9265; 0.3918 0.1157 0.1260; 0.3626 0.1077 0.3763; 0.3890 0.1086 0.6260; 0.3544 0.1137 0.8759; 0.3202 0.3500 0.1779; 0.4317 0.3413 0.4275; 0.3177 0.3439 0.6758; 0.4312 0.3454 0.9261; 0.4027 0.6226 0.1142; 0.3568 0.6065 0.3647; 0.3880 0.6102 0.6183; 0.3605 0.6093 0.8693; 0.3221 0.8479 0.1732; 0.4306 0.8410 0.4256; 0.3165 0.8429 0.6739; 0.4302 0.8468 0.9198; 0.6414 0.1409 0.1235; 0.6114 0.1396 0.3732; 0.6386 0.1415 0.6234; 0.6027 0.1397 0.8741; 0.5710 0.4067 0.1727; 0.6804 0.4042 0.4225; 0.5675 0.4083 0.6750; 0.6824 0.4083 0.9218; 0.6469 0.6393 0.1239; 0.6095 0.6386 0.3735; 0.6387 0.6404 0.6231; 0.6105 0.6438 0.8732; 0.5698 0.9068 0.1724; 0.6806 0.9060 0.4225; 0.5673 0.9057 0.6723; 0.6809 0.9091 0.9255; 0.8934 0.1054 0.1143; 0.8615 0.1090 0.3686; 0.8892 0.1105 0.6193; 0.8471 0.1244 0.8633; 0.8208 0.3406 0.1753; 0.9311 0.3426 0.4226; 0.8187 0.3478 0.6697; 0.9307 0.3480 0.9246; 0.8946 0.6090 0.1260; 0.8582 0.6094 0.3765; 0.8882 0.6121 0.6263; 0.8609 0.6149 0.8753; 0.8195 0.8421 0.1776; 0.9313 0.8429 0.4273; 0.8178 0.8449 0.6757; 0.9310 0.8513 0.9256"}}, "run_times": ["one phase's search with PET-MAD, and its r²SCAN+rVV10 relaxations in our DFT code, 10 runs (96 atoms): 123 to 471 s each on 8 vCPUs (AMD EPYC, Intel Xeon).", "tighter r²SCAN+rVV10 relaxations of the phases in our DFT code, 5 runs (96 atoms): 50 to 88 s each on 8 vCPUs (AMD EPYC, AMD EPYC 9755).", "one phase's r²SCAN+rVV10 relaxations in our DFT code as a clamped film, with starts and steps from PET-MAD, 5 runs (96 atoms): 186 to 415 s each on 8 vCPUs (AMD EPYC, AMD EPYC 9755, Intel Xeon).", "r²SCAN+rVV10 single points in our DFT code, with a search for lower electronic states and Bader charges (96 atoms): 2,103 s on 8 vCPUs (AMD EPYC 9755).", "the phases, bands and saddle relaxed again in r²SCAN, in our DFT code, with steps from PET-MAD (96 atoms): 5,082 s on 8 vCPUs (AMD EPYC 9755).", "tighter r²SCAN relaxations of the phases in our DFT code (96 atoms): 223 s on 8 vCPUs (AMD EPYC 9755).", "r²SCAN single points in our DFT code, with a search for lower electronic states (96 atoms): 773 s on 8 vCPUs (AMD EPYC 9755).", "the phases, bands and saddle relaxed again in PBEsol, in our DFT code, with steps from PET-MAD (96 atoms): 3,640 s on 8 vCPUs (AMD EPYC 9755).", "tighter PBEsol relaxations of the phases in our DFT code (96 atoms): 167 s on 8 vCPUs (AMD EPYC 9755).", "PBEsol single points in our DFT code, with a search for lower electronic states (96 atoms): 162 s on 8 vCPUs (AMD EPYC 9755).", "the phases, bands and saddle relaxed again in LDA, in our DFT code, with steps from PET-MAD (96 atoms): 3,224 s on 8 vCPUs (AMD EPYC 9755).", "tighter LDA relaxations of the phases in our DFT code (96 atoms): 121 s on 8 vCPUs (AMD EPYC 9755).", "LDA single points in our DFT code, with a search for lower electronic states (96 atoms): 150 s on 8 vCPUs (AMD EPYC 9755).", "HSE06 single points in our DFT code, with a search for lower electronic states, 2 runs (96 atoms): 54 to 90 s each on one H100."]}